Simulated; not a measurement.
{"film": "amorphous Ga–Zn oxide (Ga:Zn = 2:1)", "defect": "one added H", "method": "Plane-wave PAW DFT in VASP 6.6.1, with the potentials In_d, Ga_d_GW, Zn, O and H, at 450 eV, in a periodic amorphous cell of about 72 metal atoms, made self-consistent at the one k-point (¼, ¼, ¼). Each run begins with a rough one in PBEsol, which in a charged cell gives a BRMIX warning, as it starts from neutral atoms. Every run is a single point at a structure that r²SCAN relaxed in our DFT code, in a cell that a learned potential had quenched. A defect's structure is a minimum from a search about one site. It needn't be the lowest there, nor its charge the stable one. The cell has one defect for about 100 O, and a uniform background cancels any charge. Its O are matched to the perfect film's by the least movement, which also names any vacant site, and a distance from the defect is from the nearest of that site and its H. r²SCAN and LAK are meta-GGAs, and HSE06 is a screened hybrid. A quadrupole coupling, as NMR sees it, is C_Q = eQV_zz/h, where V_zz is the largest principal value in size of the electric field gradient at the nucleus, with the atoms at rest and no spin. η is that tensor's asymmetry, from 0 to 1, and near 1 the sign of C_Q means little. Q is 2.85783 for ²H, −25.58 for ¹⁷O, 772 for ¹¹⁵In, 107 for ⁷¹Ga and 122 for ⁶⁷Zn, in mb (Pyykkö, Mol. Phys. 116, 1328, 2018), the last good to 8%. The cores are frozen, so their polarisation is left out. The atoms described are any H, any hydroxyl's O, the nearest metal to any H on metal and, where electrons are trapped, the nearby metal or pair of metals whose spheres gain most s electrons in r²SCAN. Beside an H, those must also match the metals that hold the electrons in our DFT code. If that leaves no O or no metal, the most changed one is added, which is that within 4 Å whose 1s level the defect moves most, up or down. In, Ga and Zn count as bonded to O within 2.65, 2.35 and 2.5 Å, and to H within 2.45, 2.2 and 2.25, and H to O within 1.3.", "film's_making": "The film is modelled by 8 cubic, periodic and stoichiometric cells of 168 atoms, with no surface and no hydrogen of their own. A learned potential cooled each from a melt, at 10 K/ps from 1,900 to 700 K, at no pressure. r²SCAN relaxed the cells to zero pressure, though a cube keeps a shear stress of about 1 GPa, and aged them: it put a vacancy (neutral, and +2) or a proton at each O, or a hydride beside each metal atom, relaxed, undid that and relaxed again, and kept any form that was over 0.04 eV lower with no O–O or metal–metal bond. A wider search can still find lower ones. A sputtered or ALD film isn't made so, and its structure may differ.", "known_errors": "Against PySCF's r²SCAN with all electrons in 11 small molecules, the gradients at In, Ga and Zn were on average 10 to 12% too small with the usual potentials, and 2 to 4% with semicore ones, which free the next s and p shells. With either they were about 4% too small at O, and 3% too large at H. In four cells of amorphous InGaZnO₄, semicore potentials raised In's by 10%, Ga's by 9% and Zn's by 4%. No value here is corrected for that. In five defects' cells with the usual potentials, a cutoff of 600 eV or four k-points moved an element's in r²SCAN by under 1% on average. No larger cell was tried, and no second code has repeated a film.", "lab_check": "Against seven measured couplings of Zn, Ga and O in crystalline oxides and hydroxides, r²SCAN's median miss was 20%, which misses our bar of 15%, LAK's 20% and HSE06's 18%. r²SCAN's were 20 to 26% too small at three Ga, 43% at the one Zn, and up to 17% too large at three O. With semicore potentials, which we tried afterwards, its median miss was 18%. We found none at In or H, or in a film.", "series": "Quadrupole couplings: added H atoms in amorphous Ga–Zn oxide (Ga:Zn = 2:1)", "cell": {"name": "cell 3, site 103", "atoms_with_no_defect": "Ga48 Zn24 O96", "side_Å": 12.69, "film's_density_g/cm³": 5.08}, "charge": "−1", "hydrogen_is": "H on metal", "atoms_within_4_Å_of_the_defect_or_described_below,_by_their_numbers_in_this_cell,_xyz_in_Å": "H 168: 0.00 0.00 0.00; Ga 30: 1.24 0.80 -0.46; O 104: -2.05 -1.19 0.15; Ga 45: -0.70 -2.26 0.84; O 85: -0.81 0.02 -2.44; O 77: 1.98 1.45 1.11; O 156: 0.25 -1.51 2.24; O 88: 0.57 2.34 -1.33; Ga 11: -1.12 1.78 -1.80; O 102: 0.74 -2.67 -0.24; O 103: 2.38 -0.20 -1.46; O 82: -0.79 1.23 2.51; O 96: -2.21 1.93 -0.36; Ga 4: -2.22 -0.97 -1.71; Ga 10: -2.30 1.54 1.42; Ga 6: 1.86 -1.95 -1.63; Ga 46: 0.76 2.23 2.15; Ga 16: -0.55 -0.37 3.46; Zn 53: 2.07 -2.32 1.75; Ga 42: 0.38 -0.40 -3.79; O 117: 0.00 3.63 1.25", "about_this_form": ["This form came from a search for H on metal, which usually isn't the lowest at this charge: in r²SCAN a hydroxyl beside a metal–metal bond is often lower."], "nuclei": [{"nucleus": "²H of atom 168", "is": "an H on metal", "neighbours_(and_how_many_O_each_metal_has)": "Ga at 1.55 Å (3 O); nearest O at 2.37 and 2.57 Å", "C_Q_MHz": {"r²SCAN": 0.081, "LAK": 0.084, "HSE06": 0.081}, "η": {"r²SCAN": 0.04, "LAK": 0.05, "HSE06": 0.05}}, {"nucleus": "¹⁷O of atom 96", "is": "the most changed O within 4 Å", "neighbours_(and_how_many_O_each_metal_has)": "Ga at 1.82 Å (4 O), Ga at 1.82 Å (4 O), Zn at 2.39 Å (5 O)", "from_the_defect_Å": 2.96, "in_the_perfect_film": "Ga at 1.80 Å (4 O), Ga at 1.81 Å (4 O)", "moved_from_there_Å": 0.15, "in_the_perfect_film_in_r²SCAN": {"C_Q_MHz": -6.52, "η": 0.43}, "C_Q_MHz": {"r²SCAN": -6.19, "LAK": -5.88, "HSE06": -6.42}, "η": {"r²SCAN": 0.69, "LAK": 0.67, "HSE06": 0.68}}, {"nucleus": "⁷¹Ga of atom 30", "is": "the nearest metal to an H on metal", "neighbours": "O at 1.83, 1.84 and 1.89 Å; H at 1.55 Å; nearest metal Ga at 2.88 Å", "from_the_defect_Å": 1.55, "in_the_perfect_film": "O at 1.85, 1.87, 1.89, 2.05 and 2.07 Å; nearest metal Zn at 2.72 Å", "moved_from_there_Å": 1.24, "in_the_perfect_film_in_r²SCAN": {"C_Q_MHz": 19.3, "η": 0.37}, "C_Q_MHz": {"r²SCAN": -15.5, "LAK": -15.4, "HSE06": 15.8}, "η": {"r²SCAN": 0.99, "LAK": 0.99, "HSE06": 0.99}}], "other_atoms_within_4_Å": {"columns": "the atom (and its neighbours), its distance from the defect in Å, C_Q in MHz in the perfect film in r²SCAN, the same here in r²SCAN, LAK and HSE06, and η here in r²SCAN", "rows": ["O 104 (Ga3) 2.37 5.23 5.51 5.27 5.64 0.39", "Ga 45 (4 O) 2.51 8.0 -7.4 -7.4 -7.6 0.89", "O 85 (Ga3) 2.57 4.99 5.59 5.30 5.75 0.59", "O 77 (Ga2Zn) 2.69 4.39 4.93 4.53 5.15 0.60", "O 156 (Ga2Zn) 2.72 6.39 6.55 6.18 6.69 0.46", "O 88 (Ga3) 2.75 5.63 4.83 4.53 4.98 0.11", "Ga 11 (4 O) 2.76 14.3 17.5 17.6 18.1 0.37", "O 102 (Ga2Zn2) 2.78 -4.22 -4.25 -4.01 -4.43 0.58", "O 103 (Ga2Zn) 2.81 -4.77 4.68 4.42 4.86 0.46", "O 82 (Ga3) 2.90 5.17 5.41 5.01 5.63 0.10", "Ga 4 (4 O) 2.97 -17.3 -20.0 -20.0 -21.0 0.09", "Ga 10 (4 O) 3.11 -15.8 -14.1 -14.1 -14.8 0.47", "Ga 6 (4 O) 3.15 -15.1 17.2 17.1 17.9 0.85", "Ga 46 (4 O) 3.19 -12.9 11.8 11.8 12.5 0.93", "Ga 16 (4 O) 3.53 -16.1 -15.3 -15.4 -15.9 0.40", "Zn 53 (5 O) 3.57 -15.0 -15.1 -15.4 -15.8 0.41", "Ga 42 (4 O) 3.83 18.8 15.5 15.5 16.1 0.80", "O 117 (Ga2Zn) 3.84 5.80 5.66 5.30 5.84 0.40"]}, "run_times": ["r²SCAN ground state, with core levels and field gradients, in VASP, 2 runs (168 to 169 atoms): 660 to 862 s each on 16 vCPUs (AMD EPYC, Intel Xeon).", "LAK ground state, with core levels and field gradients, in VASP (169 atoms): 561 s on 16 vCPUs (Intel Xeon).", "HSE06 ground state, with core levels and field gradients, in VASP (169 atoms): 2,779 s on 16 vCPUs (Intel Xeon)."]}